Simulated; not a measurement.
{"material": "amorphous Al₂Ti₂O₇ on Si", "family": "amorphous insulators on silicon, germanium and other cubic channels", "design": {"channel": "Si", "host": "Ti", "guest": "Al", "share": 0.5, "nitrogen": 0}, "what": "one cell of amorphous Al₂Ti₂O₇", "formula": "Al20Ti20O70", "method": "Quenched from the melt with the learned potential PET-MAD, which also gave the vibrations, and relaxed with its cell in r²SCAN (our DFT code). The gap with vibrations is from one snapshot, so its difference from the gap at rest is noisy. A gap is at Γ. It passes over one filled level for every 20 anions, and up to as many empty ones that are spread over fewer than ten atoms. The optical permittivity is from r²SCAN in VASP.", "check_against_measurements": {"summary": "This method failed its check, against internal photoemission from one group on 12 channels and photoemission from seven groups on silicon. Between channels, a change in the insulator's conduction edge over the channel's valence edge was 0.68 eV off (root mean square), where 0.5 was allowed and predicting no change gives 0.70. A change of insulator was 0.69 eV off for electrons, against 0.64, and 0.87 for holes, against 0.92. Without silica, both were about twice as far off as predicting no change. Against internal photoemission, the conduction edges of insulators other than silica lay 0.5 eV too low on silicon, on average, and 0.5 eV too high on germanium. Barriers for holes were 0.7 eV too high on average, and Al₂O₃'s and HfO₂'s on silicon 0.9 to 2.3 eV too high. Nine of the alloy channels weren't compared, SiGe among them. The channel's gap, which the barrier for electrons subtracts, is unchecked, as are the density, the permittivity and the bonds.", "properties": {}}, "caveats": ["By our own rule, a cell is partly crystallised if its cations' strongest Bragg peak is over half a perfect crystal's. Glassy ones have 0.15 to 0.4 of it, and some lie between.", "The hybrid's gaps of these glasses can miss those of real films by about 2 eV either way. Silica's is 9.9 eV against a measured 8.9 (Afanas'ev and Stesmans, 2000)."], "quench_ps": 13.8, "partly_crystallised": false, "density_g_cm3": 3.181, "optical_permittivity_zz": 3.76, "gap_ev": {"r2scan": 3.248, "hse06": 4.523, "dielectric_dependent_pbe0": 5.457, "dielectric_dependent_pbe0_with_vibrations": 5.727}, "cations": {"Al": {"anions_around": 4.55, "median_bond_angstrom": 1.8}, "Ti": {"anions_around": 5.2, "median_bond_angstrom": 1.92}}, "largest_force_left_ev_angstrom": 0.026, "structure_from_learned_potential": {"lattice_angstrom": [[11.11, 0.0, 0.0], [0.0, 11.11, 0.0], [0.0, 0.0, 11.11]], "sites_fractional": [["O", 0.4072, 0.7525, 0.2342], ["Al", 0.1767, 0.3619, 0.4348], ["O", 0.8231, 0.0967, 0.0915], ["O", 0.5813, 0.1277, 0.009], ["Al", 0.7366, 0.7182, 0.7237], ["O", 0.3055, 0.8956, 0.7774], ["Al", 0.388, 0.5622, 0.6734], ["O", 0.6522, 0.7103, 0.5898], ["O", 0.6335, 0.9138, 0.0291], ["Ti", 0.0808, 0.9786, 0.2652], ["O", 0.0589, 0.4287, 0.6596], ["Ti", 0.1709, 0.9528, 0.8544], ["O", 0.4855, 0.1238, 0.4678], ["Ti", 0.7341, 0.0471, 0.9667], ["O", 0.4987, 0.9931, 0.2401], ["O", 0.002, 0.65, 0.0876], ["O", 0.416, 0.4379, 0.0341], ["Ti", 0.9025, 0.9433, 0.728], ["Al", 0.5208, 0.1372, 0.3124], ["O", 0.8269, 0.7606, 0.3992], ["O", 0.0911, 0.0034, 0.4264], ["Al", 0.1379, 0.2669, 0.1764], ["Al", 0.5008, 0.749, 0.5324], ["O", 0.2472, 0.3615, 0.8518], ["Ti", 0.4793, 0.8553, 0.7945], ["O", 0.6799, 0.179, 0.3222], ["O", 0.9468, 0.5902, 0.5501], ["O", 0.3088, 0.2774, 0.51], ["Al", 0.7283, 0.8352, 0.4987], ["Ti", 0.4275, 0.6142, 0.9914], ["O", 0.4506, 0.5883, 0.5009], ["O", 0.8318, 0.8231, 0.6463], ["Ti", 0.8745, 0.7369, 0.1969], ["O", 0.5824, 0.806, 0.402], ["O", 0.3475, 0.8071, 0.4452], ["Ti", 0.9626, 0.1236, 0.4888], ["O", 0.1594, 0.1093, 0.8858], ["Ti", 0.1146, 0.5911, 0.5771], ["O", 0.8525, 0.2546, 0.4985], ["Ti", 0.3058, 0.6238, 0.3382], ["O", 0.7821, 0.4654, 0.464], ["Al", 0.7517, 0.3336, 0.8429], ["Ti", 0.4354, 0.3844, 0.8695], ["O", 0.4069, 0.2125, 0.8733], ["O", 0.2284, 0.5644, 0.708], ["O", 0.3612, 0.9696, 0.0429], ["O", 0.8379, 0.3255, 0.2663], ["Ti", 0.1228, 0.5563, 0.0804], ["Ti", 0.2848, 0.829, 0.0675], ["O", 0.2315, 0.3285, 0.2878], ["O", 0.0245, 0.4127, 0.4107], ["O", 0.5419, 0.9967, 0.8224], ["O", 0.5449, 0.1742, 0.6739], ["Al", 0.8426, 0.6087, 0.428], ["O", 0.5917, 0.3427, 0.8554], ["O", 0.8171, 0.3774, 0.7053], ["O", 0.8079, 0.695, 0.0243], ["O", 0.1846, 0.6035, 0.2463], ["O", 0.7181, 0.792, 0.1964], ["O", 0.1512, 0.8586, 0.9876], ["O", 0.9706, 0.8647, 0.2118], ["O", 0.7023, 0.986, 0.5351], ["O", 0.2199, 0.5255, 0.4663], ["Al", 0.2585, 0.2209, 0.9249], ["O", 0.4003, 0.4949, 0.2845], ["O", 0.4068, 0.7218, 0.6694], ["Al", 0.6656, 0.7611, 0.9984], ["Ti", 0.2406, 0.1112, 0.4708], ["Al", 0.9539, 0.4348, 0.2732], ["O", 0.2574, 0.2656, 0.0762], ["O", 0.2191, 0.8791, 0.2224], ["O", 0.6284, 0.5798, 0.3157], ["O", 0.064, 0.1305, 0.1967], ["O", 0.7339, 0.1726, 0.8503], ["O", 0.5654, 0.6584, 0.0741], ["Al", 0.1441, 0.4582, 0.7915], ["Ti", 0.4668, 0.2807, 0.5667], ["Al", 0.5224, 0.4952, 0.3933], ["Ti", 0.9063, 0.4076, 0.5787], ["O", 0.8962, 0.5823, 0.2777], ["O", 0.1554, 0.7496, 0.5775], ["O", 0.4398, 0.5555, 0.8357], ["O", 0.2667, 0.6395, 0.0396], ["O", 0.3, 0.0523, 0.337], ["O", 0.064, 0.519, 0.9148], ["O", 0.8399, 0.6231, 0.7946], ["O", 0.471, 0.2561, 0.2305], ["O", 0.1017, 0.2177, 0.484], ["Al", 0.3647, 0.9039, 0.3059], ["Al", 0.7343, 0.3196, 0.4045], ["Al", 0.5648, 0.0394, 0.5799], ["Ti", 0.823, 0.1579, 0.2401], ["O", 0.9403, 0.0744, 0.6381], ["O", 0.8928, 0.0609, 0.346], ["O", 0.0527, 0.8952, 0.763], ["O", 0.6308, 0.7599, 0.8364], ["O", 0.4334, 0.4044, 0.6742], ["O", 0.575, 0.3573, 0.4549], ["Al", 0.5585, 0.1643, 0.8443], ["Al", 0.5101, 0.0054, 0.0793], ["O", 0.4144, 0.7756, 0.9407], ["O", 0.4857, 0.9038, 0.6151], ["Al", 0.3655, 0.3529, 0.18], ["Ti", 0.5844, 0.7225, 0.2554], ["Ti", 0.2859, 0.8471, 0.6065], ["Ti", 0.8925, 0.5729, 0.9353], ["O", 0.8266, 0.9475, 0.8716], ["O", 0.0522, 0.4047, 0.149], ["O", 0.2601, 0.0099, 0.5914], ["O", 0.8201, 0.43, 0.9493]]}, "structure_after_r2scan": {"lattice_angstrom": [[11.265, -0.31, 0.023], [-0.31, 10.964, -0.16], [0.023, -0.16, 11.071]], "sites_fractional": [["O", 0.4172, 0.7356, 0.2382], ["Al", 0.1724, 0.3598, 0.4329], ["O", 0.8257, 0.1139, 0.083], ["O", 0.5793, 0.1343, 0.0101], ["Al", 0.7369, 0.7254, 0.7285], ["O", 0.3094, 0.8921, 0.7795], ["Al", 0.3911, 0.5592, 0.6729], ["O", 0.6475, 0.7193, 0.5977], ["O", 0.6334, 0.9222, 0.0363], ["Ti", 0.1066, 0.9706, 0.2654], ["O", 0.0565, 0.4275, 0.6602], ["Ti", 0.1711, 0.9495, 0.8463], ["O", 0.4819, 0.1187, 0.4662], ["Ti", 0.7298, 0.0568, 0.9627], ["O", 0.4878, 0.9893, 0.2378], ["O", 0.0045, 0.6431, 0.0894], ["O", 0.4164, 0.4409, 0.0353], ["Ti", 0.9067, 0.952, 0.732], ["Al", 0.5118, 0.1376, 0.3111], ["O", 0.8265, 0.7624, 0.4042], ["O", 0.0743, 0.0048, 0.4266], ["Al", 0.1347, 0.2616, 0.1723], ["Al", 0.5023, 0.7482, 0.5336], ["O", 0.2473, 0.3604, 0.8486], ["Ti", 0.4854, 0.847, 0.7996], ["O", 0.667, 0.1822, 0.3239], ["O", 0.9576, 0.5951, 0.5539], ["O", 0.3063, 0.2695, 0.507], ["Al", 0.7288, 0.8385, 0.5023], ["Ti", 0.4291, 0.6136, 0.9977], ["O", 0.454, 0.583, 0.5051], ["O", 0.8311, 0.8315, 0.6458], ["Ti", 0.8798, 0.7342, 0.1973], ["O", 0.5868, 0.8039, 0.4041], ["O", 0.3501, 0.796, 0.4426], ["Ti", 0.9504, 0.1275, 0.4864], ["O", 0.1545, 0.1067, 0.8805], ["Ti", 0.1227, 0.5878, 0.5793], ["O", 0.8447, 0.2594, 0.5013], ["Ti", 0.3109, 0.618, 0.3357], ["O", 0.7839, 0.4723, 0.4692], ["Al", 0.7479, 0.3427, 0.8445], ["Ti", 0.4371, 0.3862, 0.8654], ["O", 0.404, 0.2119, 0.8714], ["O", 0.2347, 0.5596, 0.7078], ["O", 0.3564, 0.9767, 0.0342], ["O", 0.8313, 0.3298, 0.2692], ["Ti", 0.1221, 0.5506, 0.0767], ["Ti", 0.2796, 0.8288, 0.0505], ["O", 0.2268, 0.3216, 0.2878], ["O", 0.0257, 0.4133, 0.4089], ["O", 0.5454, 0.9971, 0.8245], ["O", 0.5424, 0.1758, 0.6733], ["Al", 0.8562, 0.6145, 0.4338], ["O", 0.5907, 0.349, 0.8574], ["O", 0.8136, 0.3874, 0.7084], ["O", 0.8192, 0.7065, 0.0239], ["O", 0.1908, 0.5901, 0.2415], ["O", 0.7259, 0.7929, 0.1946], ["O", 0.1451, 0.8541, 0.9773], ["O", 0.9835, 0.86, 0.2176], ["O", 0.7027, 0.9921, 0.5348], ["O", 0.2255, 0.5218, 0.4675], ["Al", 0.2569, 0.2209, 0.921], ["O", 0.4005, 0.4855, 0.2869], ["O", 0.4129, 0.7211, 0.6739], ["Al", 0.6773, 0.7705, 0.0084], ["Ti", 0.2224, 0.1044, 0.4749], ["Al", 0.9566, 0.435, 0.2727], ["O", 0.2532, 0.2696, 0.0721], ["O", 0.2304, 0.856, 0.2122], ["O", 0.6277, 0.574, 0.3117], ["O", 0.0841, 0.1111, 0.1927], ["O", 0.7284, 0.1805, 0.8474], ["O", 0.571, 0.6618, 0.0721], ["Al", 0.146, 0.4541, 0.7909], ["Ti", 0.4622, 0.2745, 0.5657], ["Al", 0.5211, 0.4912, 0.3937], ["Ti", 0.9038, 0.413, 0.5819], ["O", 0.9042, 0.5838, 0.2823], ["O", 0.1682, 0.748, 0.584], ["O", 0.4418, 0.5588, 0.8389], ["O", 0.265, 0.6392, 0.0316], ["O", 0.2812, 0.0285, 0.3433], ["O", 0.0631, 0.517, 0.9105], ["O", 0.8395, 0.6331, 0.7945], ["O", 0.4586, 0.2482, 0.2273], ["O", 0.0946, 0.2197, 0.4879], ["Al", 0.3662, 0.889, 0.304], ["Al", 0.7303, 0.3242, 0.4084], ["Al", 0.5666, 0.0423, 0.5757], ["Ti", 0.805, 0.1621, 0.2373], ["O", 0.938, 0.0834, 0.6401], ["O", 0.8815, 0.0755, 0.3385], ["O", 0.0503, 0.8924, 0.7557], ["O", 0.6355, 0.7645, 0.8447], ["O", 0.4336, 0.4016, 0.6769], ["O", 0.5723, 0.3571, 0.4573], ["Al", 0.5551, 0.1671, 0.8454], ["Al", 0.5054, 0.0071, 0.0755], ["O", 0.4203, 0.7794, 0.9445], ["O", 0.4809, 0.9075, 0.6111], ["Al", 0.3619, 0.3496, 0.1806], ["Ti", 0.5915, 0.7179, 0.2563], ["Ti", 0.2979, 0.8534, 0.6095], ["Ti", 0.8975, 0.5824, 0.9318], ["O", 0.8245, 0.9551, 0.8728], ["O", 0.049, 0.3945, 0.1468], ["O", 0.2529, 0.0116, 0.5975], ["O", 0.8188, 0.4405, 0.9538]]}, "run_times": ["r²SCAN and HSE06 on the channel's crystal in our DFT code (8 atoms): 26 s on 16 vCPUs (Intel Xeon).", "melt, quench and vibrations of the glass with PET-MAD, 6 runs (110 atoms): 818 to 1,363 s each on 4 vCPUs (Intel Xeon).", "r²SCAN relaxation of the glass in our DFT code, 6 runs (110 atoms): 114 to 442 s each on 16 vCPUs (AMD EPYC, Intel Xeon).", "levels of the glass in our DFT code, once with HSE06 and twice with dielectric-dependent PBE0, 6 runs (110 atoms): 258 to 387 s each on 16 vCPUs (AMD EPYC, Intel Xeon).", "melt and quench of the insulator on the channel with PET-MAD, 10 runs (225 atoms): 564 to 2,998 s each on 16 vCPUs (AMD EPYC, Intel Xeon).", "r²SCAN relaxation of the stack in our DFT code, 10 runs (225 atoms): 128 to 226 s each on 16 vCPUs (AMD EPYC, Intel Xeon)."]}